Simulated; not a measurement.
{"formula": "TlAgTe", "space_group": "Pnma", "property": "Bader charges", "method": {"name": "r²SCAN+rVV10, with Bader's analysis of the density", "program": "our DFT code", "known_error": "In our tests on over 100 crystals, our DFT code's and VASP's mean charges of an element differed by 0.01 e in the median, and by about 0.3 e at most, in perchlorates, where our DFT code's match a calculation with all the electrons."}, "notes": ["A Bader charge is not an oxidation state: in a salt it's usually smaller, and in an alloy it also counts how the atoms share the space.", "Our own script averages the atoms' charges, and gives any maximum of the density on a bond between two like atoms of a non-metal or metalloid to those atoms.", "The values leave out spin–orbit coupling.", "The remaining notes are on the crystal's structure and ground state.", "r²SCAN+rVV10 puts Cu's and Ag's filled d levels too high, so such a compound's gap is typically 0.6 to 1.1 eV too narrow, and can close.", "With spin–orbit coupling a gap in r²SCAN+rVV10 is usually too narrow, so it needn't be nearer the real one than the gap without."], "values": {"mean_charges_e": {"Tl": 0.45, "Ag": 0.11, "Te": -0.55}, "mean_basin_volumes_Å3": {"Tl": 28.8, "Ag": 21.2, "Te": 33.0}}, "structure": {"cell": {"a": 8.696, "b": 4.885, "c": 7.823}, "sites": [["Tl", "4c", 0.0144, 0.25, 0.1761], ["Ag", "4c", 0.335, 0.25, 0.916], ["Te", "4c", 0.1842, 0.25, 0.6013]], "relaxed_in": "r²SCAN+rVV10", "starting_structure": "a measured one from the Crystallography Open Database"}, "ground_state": {"method": "r²SCAN+rVV10", "program": "our DFT code", "energy_above_hull_meV_per_atom": 0, "magnetic_order": "none"}, "run_times": {"this_property": ["Our DFT code, r²SCAN+rVV10 single point with Bader charges (12 atoms, 128 k-points): 32 s on 4 vCPUs (AMD EPYC)."]}}